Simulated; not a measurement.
{"formula": "K2SrNb6Cl18", "space_group": "R-3", "property": "orbital make-up of the electronic states", "method": {"name": "r²SCAN, with Löwdin's projections of the states", "program": "our DFT code", "known_error": "In our tests on 61 crystals, our DFT code and VASP agreed within 0.05 eV on a centre and 1 point on a share nine times in ten, but another choice of orbitals often changes a share by 10 to 60% of itself, and typically moves a centre by 0.1 eV, or by 0.3 for an early metal's d and 0.7 for a metal's p."}, "notes": ["Our DFT code projects the states on free atoms' orbitals, made orthogonal by Löwdin's method, and our own script averages over energy, so counts and shares are approximate.", "A shell's centre is the mean energy of the middle 80% of its filled states, over all its element's atoms, and its marks are the means around their 10% and 90% points. Its count includes its share of the bonds, so a formally empty shell has one too.", "Energies are from the valence-band top, and states are counted down to −17 eV. A shell may have gaps between its marks, so its centre is a mean and needn't be a level. Weight in a distant band can pull a mark far out, and the centre too.", "The shares of the highest filled and the lowest empty state are means over any states that are degenerate with them. Those within 0.3 eV can differ, since a flatter band nearby can outweigh that state.", "The rest of the states lies in shells that aren't named, such as most elements' outer s, or in no orbital, as between the atoms. Most metals' empty p shells aren't projected on, so their neighbours' counts and shares take in part of that weight.", "The empty d shell of Sr is projected on for the shares, and not for the counts.", "The d shell of Sr is wide enough to take in part of the neighbours' states, so its weight in the filled states can be too high.", "The remaining notes are on the crystal's structure and ground state.", "The gap of a halide in r²SCAN is typically 25 to 35% too narrow, by our tests."], "structure": {"cell": {"a": 9.397, "c": 26.126}, "sites": [["K", "6c", 0, 0, 0.2777], ["Sr", "3a", 0, 0, 0], ["Nb", "18f", 0.029, 0.1924, 0.5455], ["Cl", "18f", 0.0341, 0.2255, 0.3917], ["Cl", "18f", 0.0425, 0.2758, 0.937], ["Cl", "18f", 0.0727, 0.248, 0.1667]], "relaxed_in": "r²SCAN", "starting_structure": "a measured one from the Crystallography Open Database"}, "values": {"filled_shells": {"K 3p": {"electrons_per_atom": 6.0, "centre_eV": -14.17, "lower_mark_eV": -14.2, "upper_mark_eV": -14.1}, "Nb 4d": {"electrons_per_atom": 3.8, "centre_eV": -3.1, "lower_mark_eV": null, "upper_mark_eV": -0.8}, "Cl 3p": {"electrons_per_atom": 5.4, "centre_eV": -4.24, "lower_mark_eV": -5.9, "upper_mark_eV": -2.6}}, "shares_within_0.3_eV_of_the_valence_band_top_percent": {"Nb 4d": 62, "Cl 3p": 32, "the rest": 6}, "shares_within_0.3_eV_of_the_conduction_band_bottom_percent": {"Nb 4d": 82, "Cl 3p": 14, "the rest": 3}, "shares_of_the_highest_filled_state_percent": {"Nb 4d": 62, "Cl 3p": 33, "the rest": 5}, "shares_of_the_lowest_empty_state_percent": {"Nb 4d": 81, "Cl 3p": 13, "the rest": 6}}, "ground_state": {"method": "r²SCAN", "program": "our DFT code", "energy_above_hull_meV_per_atom": 0, "magnetic_order": "none"}, "notes_on_the_results": {"notes": ["Part of Nb 4d lies far down, among the s bands, which pull its lower mark down to −7.7 eV, so that isn't given as a value.", "The highest energy at which K 3p holds most of the states is −14.13 eV, and the next band begins 7.55 eV above that."]}, "run_times": {"this_property": ["Our DFT code, r²SCAN single point with density of states, 2 runs (27 atoms, 4×4×4 k-mesh, 7×7×7 k-mesh for the density of states): 53 to 57 s each on 16 vCPUs (AMD EPYC).", "Of these, the runs added for the analysis of the shells (methods run: r²SCAN) used 14 vCPU-minutes.", "Of these, the runs added for the analysis of the band edges (methods run: r²SCAN) used 15 vCPU-minutes.", "A calculation may also rest on runs that weren't added for it."]}}